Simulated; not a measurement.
{"material": "amorphous SiO₂/largely crystalline HfO₂ with an oxide layer of 75% Ag and 25% C", "family": "dipole layers between amorphous silica and largely crystalline hafnia", "design": {"dopant": "C", "codopant": "Ag", "share": 75}, "added_cations_1e14_per_cm2": {"Ag": 5.44, "C": 1.81}, "method": "Learned potentials made this structure. NEP89 quenched the two films, and PET-MAD relaxed them, and then, with every mass set to 25 u, melted the middle of the stack at 5000 K, held it at 3200 K for 4.5 ps, cooled it to 1400 K in 9 ps and then to 100 K, and relaxed it. r²SCAN at 500 eV (PAW, Γ point, dipole correction) then relaxed it for up to 12 steps, towards 0.12 eV/Å. Atoms tagged 0 stayed where the potentials put them, and those tagged 2 moved as one body. The undoped stacks' and crystalline oxides' values were calculated beforehand in the DFT code, with the same PAW files. A threshold shift is the vacuum step of a blank, which is the same stack with a layer of HfO₂, less this stack's. In trials with C alone, no chain of bonds joined the silica to the hafnia in 12 of 16 cells. The shift of such a cell is that of two separate faces with the oxide between them, and not of a bonded gate stack. About half of the carbon was free CO₂.", "check_against_measurements": "This method missed its check: for six elements, differences between mean shifts were 0.32 V off, where 0.25 was allowed and predicting no change gives 0.44. That supports a large change's direction, and not its size. The other quantities are unchecked. No measured shift was compared for Ag. No measured shift was compared for C.", "limits": "There is no silicon channel, gate metal or fixed charge, and the layer was put at the interface by hand. The potentials have no explicit long-range electrostatics. PET-MAD's energies favour large dipoles more than r²SCAN's do, so it probably exaggerates differences between layers. The slab's free faces can set its gap. The melt's height is fixed by an assumed volume for each oxide, which the added thickness mostly repeats.", "note": "This is one small glass. Its step scatters from glass to glass by 0.6 to 1.2 V, depending on the layer, so only the mean of many is a prediction. A state's shares are as the DFT code divides it among the atoms, and another division would give other shares.", "zero_of_the_shifts": "The blank only adds HfO₂ to HfO₂, which should shift nothing, yet its vacuum step lies 0.26 ± 0.05 V from that of the stack with no layer, for an unknown cause. So the zero of these shifts is unsure by about that much, and those from the blank were mostly more negative than the measured ones.", "threshold_shift_of_all_cells_V": {"mean": -0.906, "standard_error": 0.093, "cells": 125, "mean_from_the_stack_with_no_layer": -0.631}, "r2SCAN": {"vacuum_step_hafnia_less_silica_eV": -0.632, "slab_gap_eV": 1.378, "highest_filled_state_shares": {"O": 0.52, "Si": 0.0, "Hf": 0.02, "Ag": 0.46, "C": 0.0}, "lowest_empty_state_shares": {"O": 0.33, "Si": 0.02, "Hf": 0.01, "Ag": 0.64, "C": 0.0}, "threshold_shift_V": -0.658, "largest_force_left_eV_per_angstrom": 0.817, "dopants": {"Ag": {"effective_coordination_number": 2.95, "oxygen_bond_angstrom": 2.305, "share_of_its_oxygens_on_Si": 0.75, "share_of_its_oxygens_on_Hf": 0.31}, "C": {"effective_coordination_number": 2.49, "oxygen_bond_angstrom": 1.219, "share_of_its_oxygens_on_Si": 0.0, "share_of_its_oxygens_on_Hf": 0.6}}, "Si_O_Si_bridges": 44, "oxygens_on_one_Si": 9, "O_O_bonds": 0}, "structure_from_the_learned_potentials": {"cell_angstrom": [10.5, 10.5, 29.0], "elements": "O Si O Si O O O Si Si Si Si O O O O O O O Si O O O O O O O O Si Si O O O Si Si Si Si O O O O O Si O Si Si O O Si O O O Si Si Si O O Si O O O O O O O O O O Si Si O O Si O O O Hf Hf O O O O Hf Hf O O Hf O O O Hf Hf O Hf O O O O O O Hf Hf Hf O Hf Hf O O O O O O O O O Hf Hf Hf O O O O Hf Hf O O O Hf O O Hf O Hf Hf O Hf O O O O Hf O O O O Ag Ag O O C C Ag O Ag O O Ag Ag O O", "tags": "000111001000100001110011001000101100001100001110000111111100111110111110122111221122221221111121112222111211111111122221222222111121212122122222111111111111111", "positions_angstrom": [[5.39, 8.342, 5.79], [2.246, 3.444, 5.873], [2.34, 6.485, 7.858], [3.512, 8.787, 10.99], [8.851, 5.37, 10.476], [3.612, 8.587, 12.591], [1.194, 2.421, 5.156], [0.856, 8.887, 6.372], [7.602, 4.319, 10.08], [4.861, 2.137, 6.488], [2.404, 6.354, 6.228], [0.125, 1.775, 7.481], [9.721, 9.536, 10.401], [1.341, 10.381, 5.934], [5.27, 7.155, 8.105], [6.27, 3.005, 6.5], [5.158, 4.375, 8.348], [3.808, 4.027, 10.222], [2.752, 1.337, 10.729], [3.806, 7.012, 14.831], [3.773, 2.955, 5.581], [7.704, 4.504, 8.384], [6.8, 1.561, 12.387], [2.169, 4.366, 13.35], [3.962, 6.274, 5.86], [1.108, 8.76, 7.969], [2.43, 7.828, 10.179], [6.443, 4.4, 7.353], [5.823, 9.786, 6.403], [7.312, 9.922, 5.814], [8.381, 2.972, 10.749], [1.628, 7.661, 5.633], [4.708, 4.695, 11.401], [3.1, 3.039, 13.115], [0.986, 2.712, 8.461], [5.941, 8.342, 8.961], [6.418, 5.698, 6.361], [5.719, 9.681, 8.032], [4.245, 1.648, 10.327], [6.161, 0.383, 20.165], [4.353, 1.982, 8.039], [0.433, 1.247, 5.977], [5.031, 0.62, 5.93], [8.786, 10.09, 6.367], [7.067, 2.938, 16.675], [4.948, 8.608, 10.256], [3.672, 5.918, 11.827], [1.553, 7.498, 8.871], [9.752, 8.802, 6.104], [9.444, 0.815, 5.515], [1.853, 4.984, 5.538], [2.126, 5.617, 12.334], [10.39, 5.254, 10.019], [2.867, 7.943, 13.908], [5.952, 2.354, 17.805], [2.715, 10.204, 10.796], [7.208, 1.816, 10.889], [2.265, 2.094, 12.056], [0.121, 3.906, 9.108], [8.699, 10.322, 7.982], [7.499, 8.37, 9.358], [6.272, 5.009, 10.964], [4.56, 3.619, 12.63], [0.216, 6.681, 9.274], [1.662, 1.726, 9.556], [2.088, 3.343, 7.472], [0.97, 5.297, 11.248], [8.414, 9.76, 9.489], [4.724, 2.992, 9.315], [6.294, 2.761, 9.845], [3.259, 2.125, 14.383], [5.295, 6.881, 6.503], [4.342, 0.112, 15.791], [7.78, 0.552, 23.84], [7.452, 9.302, 22.027], [4.256, 5.546, 19.903], [5.214, 2.14, 19.696], [8.756, 9.019, 18.36], [10.221, 0.557, 23.789], [4.923, 9.308, 21.83], [6.315, 2.498, 15.324], [9.798, 2.648, 19.756], [1.09, 4.052, 22.316], [2.529, 4.051, 23.842], [4.97, 7.556, 23.789], [8.926, 5.802, 23.416], [5.194, 5.937, 18.19], [7.78, 4.052, 23.844], [2.203, 2.302, 22.028], [4.402, 2.165, 15.949], [2.52, 10.289, 16.518], [1.002, 0.665, 20.234], [4.025, 5.935, 16.501], [3.694, 0.93, 19.71], [2.53, 0.551, 23.842], [2.929, 1.66, 17.333], [0.954, 9.51, 18.011], [9.133, 0.792, 19.151], [7.452, 2.303, 22.028], [3.674, 5.801, 23.417], [3.675, 9.3, 23.415], [6.34, 4.053, 22.317], [8.568, 10.277, 15.67], [7.183, 5.262, 18.734], [10.258, 9.641, 19.721], [2.202, 9.302, 22.027], [1.012, 3.652, 20.196], [0.75, 7.838, 20.111], [6.559, 8.763, 18.067], [8.56, 4.084, 19.414], [2.475, 6.241, 17.668], [3.608, 3.658, 19.483], [5.987, 4.247, 20.146], [6.843, 6.889, 14.702], [2.173, 2.193, 19.182], [1.089, 0.552, 22.316], [8.926, 2.302, 23.417], [10.221, 4.057, 23.786], [10.175, 2.309, 21.832], [3.537, 7.486, 20.044], [7.781, 7.552, 23.841], [1.09, 7.552, 22.314], [8.925, 9.302, 23.416], [2.53, 7.55, 23.84], [10.174, 9.311, 21.83], [10.174, 5.811, 21.83], [2.136, 7.883, 18.69], [6.118, 7.508, 20.252], [7.14, 4.539, 16.926], [5.077, 9.105, 19.665], [2.202, 5.8, 22.027], [9.715, 0.818, 17.038], [6.34, 7.552, 22.316], [0.802, 0.648, 15.892], [6.339, 0.551, 22.315], [2.104, 8.989, 14.868], [7.453, 5.801, 22.03], [10.221, 7.557, 23.786], [0.42, 2.265, 18.112], [3.675, 2.301, 23.418], [4.925, 2.308, 21.833], [4.97, 4.056, 23.788], [4.971, 0.554, 23.788], [4.924, 5.811, 21.832], [7.812, 0.809, 13.986], [9.703, 0.574, 12.045], [1.68, 7.001, 13.135], [3.948, 4.125, 16.143], [7.739, 8.276, 18.227], [7.996, 6.941, 14.626], [0.163, 8.204, 11.816], [7.966, 7.017, 18.199], [10.34, 9.56, 14.372], [8.551, 2.367, 16.767], [3.62, 9.118, 18.043], [6.389, 10.003, 15.977], [3.14, 10.478, 8.179], [9.154, 7.028, 14.557], [7.491, 0.415, 10.134]]}, "structure_after_r2SCAN": {"cell_angstrom": [10.5, 10.5, 29.0], "elements": "O Si O Si O O O Si Si Si Si O O O O O O O Si O O O O O O O O Si Si O O O Si Si Si Si O O O O O Si O Si Si O O Si O O O Si Si Si O O Si O O O O O O O O O O Si Si O O Si O O O Hf Hf O O O O Hf Hf O O Hf O O O Hf Hf O Hf O O O O O O Hf Hf Hf O Hf Hf O O O O O O O O O Hf Hf Hf O O O O Hf Hf O O O Hf O O Hf O Hf Hf O Hf O O O O Hf O O O O Ag Ag O O C C Ag O Ag O O Ag Ag O O", "tags": "000111001000100001110011001000101100001100001110000111111100111110111110122111221122221221111121112222111211111111122221222222111121212122122222111111111111111", "positions_angstrom": [[5.39, 8.342, 5.79], [2.246, 3.444, 5.873], [2.34, 6.485, 7.858], [3.516, 8.797, 10.979], [8.857, 5.366, 10.471], [3.657, 8.559, 12.562], [1.194, 2.421, 5.156], [0.856, 8.887, 6.372], [7.608, 4.321, 10.08], [4.861, 2.137, 6.488], [2.404, 6.354, 6.228], [0.125, 1.775, 7.481], [9.763, 9.498, 10.343], [1.341, 10.381, 5.934], [5.27, 7.155, 8.105], [6.27, 3.005, 6.5], [5.158, 4.375, 8.348], [3.806, 4.017, 10.203], [2.762, 1.347, 10.74], [3.815, 6.99, 14.803], [3.773, 2.955, 5.581], [7.704, 4.504, 8.384], [6.716, 1.565, 12.359], [2.186, 4.359, 13.363], [3.962, 6.274, 5.86], [1.108, 8.76, 7.969], [2.441, 7.848, 10.16], [6.443, 4.4, 7.353], [5.823, 9.786, 6.403], [7.312, 9.922, 5.814], [8.369, 2.972, 10.766], [1.628, 7.661, 5.633], [4.7, 4.699, 11.378], [3.134, 3.044, 13.136], [0.986, 2.712, 8.461], [5.941, 8.342, 8.961], [6.418, 5.698, 6.361], [5.719, 9.681, 8.032], [4.254, 1.639, 10.316], [6.383, 0.321, 20.101], [4.353, 1.982, 8.039], [0.433, 1.247, 5.977], [5.031, 0.62, 5.93], [8.786, 10.09, 6.367], [7.265, 2.969, 16.753], [4.954, 8.625, 10.245], [3.661, 5.912, 11.803], [1.553, 7.498, 8.871], [9.752, 8.802, 6.104], [9.444, 0.815, 5.515], [1.853, 4.984, 5.538], [2.128, 5.608, 12.346], [10.399, 5.251, 10.029], [2.905, 7.93, 13.88], [6.05, 2.344, 17.732], [2.717, 10.214, 10.806], [7.202, 1.81, 10.879], [2.296, 2.091, 12.079], [0.121, 3.906, 9.108], [8.699, 10.322, 7.982], [7.498, 8.369, 9.354], [6.267, 5.0, 10.934], [4.575, 3.635, 12.608], [0.227, 6.672, 9.28], [1.663, 1.741, 9.573], [2.088, 3.343, 7.472], [0.968, 5.282, 11.265], [8.436, 9.744, 9.485], [4.735, 2.984, 9.309], [6.305, 2.738, 9.814], [3.383, 2.135, 14.392], [5.295, 6.881, 6.503], [4.549, 0.117, 15.72], [8.06, 0.453, 23.772], [7.732, 9.203, 21.959], [4.508, 5.445, 19.815], [5.424, 2.074, 19.654], [9.296, 9.065, 17.878], [10.501, 0.458, 23.721], [5.203, 9.209, 21.762], [6.585, 2.628, 15.328], [9.979, 2.585, 19.722], [1.369, 3.953, 22.247], [2.809, 3.952, 23.774], [5.25, 7.458, 23.721], [9.206, 5.703, 23.347], [5.507, 5.893, 18.16], [8.06, 3.953, 23.776], [2.482, 2.203, 21.96], [4.646, 2.17, 15.893], [2.712, 10.288, 16.485], [1.303, 0.554, 20.178], [4.36, 5.953, 16.445], [3.901, 0.902, 19.6], [2.81, 0.452, 23.774], [3.122, 1.672, 17.226], [1.405, 9.471, 18.012], [9.352, 0.626, 19.266], [7.732, 2.204, 21.96], [3.954, 5.702, 23.348], [3.955, 9.201, 23.347], [6.619, 3.954, 22.249], [8.758, 10.332, 15.479], [7.5, 5.407, 18.876], [10.607, 9.559, 19.665], [2.482, 9.203, 21.959], [1.214, 3.552, 20.12], [1.089, 7.752, 20.047], [7.059, 8.924, 18.018], [8.827, 4.114, 19.478], [2.863, 6.133, 17.739], [3.822, 3.593, 19.446], [6.244, 4.186, 20.079], [6.467, 6.634, 15.483], [2.377, 2.14, 19.096], [1.368, 0.453, 22.248], [9.206, 2.204, 23.349], [10.501, 3.958, 23.718], [10.455, 2.21, 21.763], [3.906, 7.442, 20.037], [8.06, 7.453, 23.773], [1.37, 7.453, 22.246], [9.205, 9.203, 23.348], [2.81, 7.452, 23.772], [10.454, 9.212, 21.762], [10.453, 5.712, 21.762], [2.529, 7.821, 18.672], [6.534, 7.37, 20.128], [7.484, 4.536, 17.102], [5.448, 8.985, 19.573], [2.482, 5.702, 21.959], [9.839, 0.658, 17.072], [6.619, 7.453, 22.248], [0.941, 0.579, 15.927], [6.619, 0.452, 22.247], [2.2, 9.04, 14.801], [7.732, 5.702, 21.961], [10.501, 7.458, 23.718], [0.571, 2.109, 18.096], [3.955, 2.202, 23.349], [5.204, 2.209, 21.765], [5.25, 3.957, 23.72], [5.25, 0.455, 23.72], [5.203, 5.712, 21.764], [7.973, 0.862, 13.837], [9.891, 0.662, 11.906], [1.694, 7.005, 13.123], [4.263, 4.164, 16.037], [8.21, 8.378, 18.017], [7.606, 6.536, 15.223], [0.144, 8.222, 11.847], [8.376, 7.118, 18.115], [10.573, 9.77, 14.213], [8.642, 2.198, 16.997], [4.044, 9.014, 17.975], [6.602, 10.09, 15.838], [3.157, 10.469, 8.21], [8.718, 6.527, 14.948], [7.538, 0.402, 10.16]]}, "run_times": ["melt and quench of 2 cells with the learned potential PET-MAD, 64 runs (159 atoms): 2,135 to 7,452 s each on 4 vCPUs (AMD EPYC, Intel Xeon).", "r²SCAN relaxation, 126 runs (159 atoms): 114 to 886 s each on 16 vCPUs (AMD EPYC, Intel Xeon).", "HSE06 single point, 4 runs (159 atoms): 567 to 666 s each on 16 vCPUs (AMD EPYC, Intel Xeon)."]}